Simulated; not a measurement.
{"formula": "CaCuZn", "space_group": "Pnma", "property": "orbital make-up of the electronic states", "method": {"name": "r²SCAN, with Löwdin's projections of the states", "program": "our DFT code", "known_error": "In our tests on 61 crystals, our DFT code and VASP agreed within 0.05 eV on a centre and 1 point on a share nine times in ten, but another choice of orbitals often changes a share by 10 to 60% of itself, and typically moves a centre by 0.1 eV, or by 0.3 for an early metal's d and 0.7 for a metal's p."}, "notes": ["Our DFT code projects the states on free atoms' orbitals, made orthogonal by Löwdin's method, and our own script averages over energy, so counts and shares are approximate.", "A shell's centre is the mean energy of the middle 80% of its filled states, over all its element's atoms, and its marks are the means around their 10% and 90% points. Its count includes its share of the bonds, so a formally empty shell has one too.", "In our tests against measurement (in arXiv:1505.05245 and arXiv:2007.11150), r²SCAN put the d states of Zn and Cd 1.6 to 3.2 eV too high.", "Energies are from the Fermi level, and states are counted down to −12 eV, or −17 for Zn 3d. A shell may have gaps between its marks, so its centre is a mean and needn't be a level. Weight in a distant band can pull a mark far out, and the centre too.", "Densities of states are of both spins, and are converged to about 5%, except beside narrow peaks and in dips. Those at the Fermi level are averaged over about 0.1 eV, so beside a steep edge they take in its tail.", "The empty d shell of Ca is projected on for the shares, and not for the counts.", "The d shell of Ca is wide enough to take in part of the neighbours' states, so its weight at the Fermi level can be too high."], "caution": "Some of these results are doubtful; see the notes after them.", "values": {"filled_shells": {"Cu 3d": {"electrons_per_atom": 9.9, "centre_eV": -3.01, "lower_mark_eV": -3.5, "upper_mark_eV": -2.6}, "Zn 3d": {"electrons_per_atom": 10.0, "centre_eV": -7.35, "lower_mark_eV": -7.4, "upper_mark_eV": -7.2}}, "states_at_the_fermi_level_per_eV_per_atom": 0.54, "mean_states_per_eV_per_atom_in_ranges_from_the_fermi_level": {"−1.5 to 0 eV": 0.38, "−0.3 to 0 eV": 0.53, "0 to 0.3 eV": 0.54, "0 to 1.5 eV": 0.51}, "shares_at_the_fermi_level_percent": {"Ca 3d": 35, "Cu 3d": 4, "the rest": 60}, "states_at_the_fermi_level_per_eV_per_atom_of_its_element": {"Ca 3d": 0.57, "Cu 3d": 0.067, "Zn 3d": 0.006}}, "structure": {"cell": {"a": 7.204, "b": 4.413, "c": 7.311}, "sites": [["Ca", "4c", 0.0075, 0.25, 0.1953], ["Cu", "4c", 0.3143, 0.25, 0.9108], ["Zn", "4c", 0.1786, 0.25, 0.5845]], "relaxed_in": "r²SCAN", "starting_structure": "a calculated one from the Open Quantum Materials Database"}, "ground_state": {"method": "r²SCAN", "program": "our DFT code", "energy_above_hull_meV_per_atom": 10, "magnetic_order": "none"}, "notes_on_the_results": {"notes": ["Within 1.5 eV of the Fermi level the density of states, per eV and atom and averaged over about 0.1 eV, is highest (0.56) at −0.05 eV. Within 1.5 eV of the Fermi level it is lowest (0.26) at −1.10 eV.", "The rest of the states lies in shells that aren't named, such as most elements' outer s, or in no orbital, as between the atoms. At the Fermi level it is so large that the named shells are a poor description. Most metals' empty p shells aren't projected on, so their neighbours' counts and shares take in part of that weight."]}, "run_times": {"this_property": ["Our DFT code, r²SCAN single point with density of states, 2 runs (12 atoms, 200 k-points, 1,215-point k-mesh for the density of states): 24 to 31 s each on 16 vCPUs (AMD EPYC).", "Of these, the runs added for the analysis of the shells (methods run: r²SCAN) used 8.3 vCPU-minutes.", "Of these, the runs added for the analysis of the Fermi level (methods run: r²SCAN) used 6.4 vCPU-minutes.", "A calculation may also rest on runs that weren't added for it."]}}